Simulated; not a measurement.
{"formula": "Ti15VO24", "space_group": "P1", "property": "band gap", "method": {"name": "HSE06, without phonons or spin–orbit coupling", "program": "dft", "known_error": "In our tests on seven magnetic oxides of Ti or V, HSE06's gap was 0.9 to 2.2 eV wider than the measured one."}, "notes": ["HSE06 can hold up moments and open a false gap in a compound that is really a metal, as many with one d electron or a mixed valence are.", "The remaining notes are on the crystal's structure and ground state.", "r²SCAN+U can choose the wrong magnetic order, or give one to a crystal that really has none."], "caution": "The crystal's structure or ground state is in some doubt; see the notes after the results.", "structure": {"cell": {"a": 5.546, "b": 9.172, "c": 9.155, "alpha": 68.47, "beta": 85.46, "gamma": 84.95}, "sites": [["Ti", "1a", 0, 0, 0], ["Ti", "1a", -0.0115, 0.2507, 0.2552], ["Ti", "1a", 0.3886, 0.3569, 0.353], ["Ti", "1a", 0.41, 0.857, 0.8533], ["Ti", "1a", 0.3963, 0.1052, 0.1027], ["Ti", "1a", 0.4117, 0.6023, 0.6018], ["Ti", "1a", 0.505, 0.7507, 0.2539], ["Ti", "1a", 0.5043, 0.2507, 0.748], ["Ti", "1a", 0.5021, 0.4987, 0.0011], ["Ti", "1a", 0.4941, 1.004, 0.5054], ["Ti", "1a", 0.9056, 0.6048, 0.1023], ["Ti", "1a", 0.9033, 0.1062, 0.602], ["Ti", "1a", 0.9101, 0.3565, 0.8516], ["Ti", "1a", 0.9032, 0.851, 0.3528], ["Ti", "1a", 1.0051, 0.7539, 0.7536], ["V", "1a", 0.007, 0.5047, 0.5084], ["O", "1a", 0.055, 0.8007, 0.9529], ["O", "1a", 0.0375, 0.2126, 0.0446], ["O", "1a", 0.0411, 0.296, 0.4612], ["O", "1a", 0.0622, 0.7049, 0.563], ["O", "1a", 0.1918, 0.4573, 0.1473], ["O", "1a", 0.2035, 0.9102, 0.1971], ["O", "1a", 0.2091, 0.9555, 0.6471], ["O", "1a", 0.1952, 0.3958, 0.7184], ["O", "1a", 0.3694, 0.649, 0.8092], ["O", "1a", 0.3396, 0.1584, 0.3018], ["O", "1a", 0.3599, 0.0484, 0.8974], ["O", "1a", 0.3614, 0.5541, 0.3956], ["O", "1a", 0.5629, 0.6983, 0.0519], ["O", "1a", 0.5477, 0.8035, 0.4569], ["O", "1a", 0.5455, 0.2074, 0.5563], ["O", "1a", 0.547, 0.2937, 0.9554], ["O", "1a", 0.6958, 0.4548, 0.6609], ["O", "1a", 0.7001, 0.3953, 0.2036], ["O", "1a", 0.7115, 0.9071, 0.7059], ["O", "1a", 0.695, 0.9507, 0.1507], ["O", "1a", 0.8629, 0.542, 0.8997], ["O", "1a", 0.8606, 0.6588, 0.3003], ["O", "1a", 0.8429, 0.0465, 0.4005], ["O", "1a", 0.8637, 0.1522, 0.8073]], "relaxed_in": "r²SCAN+U (U = 1.4 eV on Ti and 1 eV on V)", "starting_structure": "a calculated one from the Materials Project"}, "values": {"band_gap_eV": 1.64, "gap_type": null, "least_direct_gap_eV": null, "sizes_of_the_largest_moments_within_atomic_spheres_μB": {"V": 2.07, "Ti": 0.69}}, "ground_state": {"method": "r²SCAN+U", "program": "dft", "energy_above_hull_meV_per_atom": 9, "band_gap_eV": 0.9, "magnetic_order": "antiferromagnetic", "kind_of_order_is_decided_in_this_method": false}, "notes_on_the_results": {"notes": ["Whether the gap is direct is left open, since the calculated cell, of 80 atoms, is nearly 8 copies of a smaller one, whose bands it folds together.", "The remaining notes are on the crystal's structure and ground state.", "The magnetic order is undecided, since the lowest states are too close to rank with confidence.", "The gap depends on the order: in r²SCAN+U and on the same k-points, another state, with a net moment of 1.0 μB per formula unit, has a gap that is 0.08 eV narrower."]}, "run_times": {"this_property": ["HSE06 single point with band energies (80 atoms, 6 k-points, bands at 3 k-points, spin-polarised): 5.0 min on 32 vCPUs (AMD EPYC)."]}}